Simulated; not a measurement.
{"formula": "FeP3O9", "space_group": "P2_12_12_1", "property": "relaxed structure and formation energy", "method": {"name": "r²SCAN+U (U = 2.5 eV on Fe)", "program": "dft", "known_error": "On oxides and halides with a U in our tests, it missed measured formation enthalpies by 0.03 eV per atom and volumes by 1% on average. Its competing phases and elements may have used any of our builds. Put on one zero, their energies agreed within 0.13 meV per atom in nine of ten, but about one magnetic run in fifty ended in another state."}, "notes": ["A learned potential took the relaxation's first steps, and DFT finished it. No distortion of lower symmetry was looked for, except any that an order of spins or orbitals brings, so the crystal may be unstable against one.", "The hull is built from a list of measured and predicted phases of these elements, in the same method. Most of those were relaxed by a learned potential and then loosely by DFT, which in a few left the potential's cell as it was.", "The energies of the metals with a U, and of O₂, F₂ and Cl₂, each have a shift that is fitted to measured formation enthalpies.", "A label such as P1 counts that element's sites, in the structure's order.", "The formation energy is relative to Fe's fitted energy, black P (measured enthalpies usually start from red P or else from white P, which lies higher) and O₂'s fitted energy.", "In our tests on oxides, the gap in r²SCAN with a U missed measured ones by 0.5 eV on average, and was about as often too wide as too narrow.", "r²SCAN+U can choose the wrong magnetic order, or give one to a crystal that really has none."], "structure": {"cell": {"a": 8.403, "b": 8.496, "c": 8.55}, "sites": [["Fe", "4a", 0.133, 0.1407, 0.1466], ["P", "4a", 0.0333, 0.6788, 0.6906], ["P", "4a", 0.181, 0.5124, 0.1879], ["P", "4a", 0.2021, 0.1946, 0.5493], ["O", "4a", 0.042, 0.2239, 0.6455], ["O", "4a", 0.0941, 0.1223, 0.9165], ["O", "4a", 0.1, 0.5952, 0.32], ["O", "4a", 0.1001, 0.3731, 0.1184], ["O", "4a", 0.1345, 0.8128, 0.6375], ["O", "4a", 0.1442, 0.5349, 0.7439], ["O", "4a", 0.1549, 0.1619, 0.3852], ["O", "4a", 0.1907, 0.9146, 0.1359], ["O", "4a", 0.2197, 0.6339, 0.0513]], "relaxed_in": "r²SCAN+U (U = 2.5 eV on Fe)", "before_relaxation": {"source": "a calculated one from the Alexandria database", "space_group": "P2_12_12_1", "cell": {"a": 8.52, "b": 8.591, "c": 8.652}, "sites": [["Fe", "4a", 0.1323, 0.1424, 0.1482], ["P", "4a", 0.0349, 0.6773, 0.6906], ["P", "4a", 0.1818, 0.514, 0.1877], ["P", "4a", 0.2011, 0.1924, 0.5501], ["O", "4a", 0.0418, 0.2204, 0.6464], ["O", "4a", 0.0905, 0.1236, 0.9187], ["O", "4a", 0.0993, 0.5963, 0.3182], ["O", "4a", 0.1022, 0.3748, 0.1181], ["O", "4a", 0.1366, 0.8112, 0.6407], ["O", "4a", 0.1442, 0.5328, 0.7444], ["O", "4a", 0.1537, 0.1615, 0.3865], ["O", "4a", 0.192, 0.917, 0.135], ["O", "4a", 0.2217, 0.6361, 0.0525]]}}, "values": {"formation_energy_eV_per_atom": -2.294, "energy_above_hull_meV_per_atom": 8, "band_gap_eV": 3.22, "gap_is_direct": true, "least_direct_gap_eV": 3.22, "density_g_per_cm3": 3.19, "volume_Å3_per_atom": 11.74, "magnetic_order": "antiferromagnetic", "kind_of_order_is_decided_in_this_method": true, "net_moment_μB_per_formula_unit": 0.0, "dimensions_of_bonding": 3, "is_polar": false, "nearest_neighbours_Å": {"P–O": 1.48, "Fe–O": 1.98}, "neighbours": {"Fe": "6 O at 1.98 to 2.06 Å [FeO₆ octahedron, angles 85 to 98°]", "P1, P2 and P3": "4 O at 1.48 to 1.60 Å", "O1, O6 and O9": "2 P at 1.58 to 1.60 Å (130 to 139° apart)", "O2, O3, O4, O5, O7 and O8": "1 P at 1.48 to 1.49 Å and 1 Fe at 1.98 to 2.06 Å (P–O–Fe 130 to 168°)"}, "lowest_mixture_of_other_formulas": [{"formula": "Fe4(P2O7)3", "space_group": "P2_1/c", "share_of_atoms": 0.596, "formation_energy_eV_per_atom": -2.243, "structure_is_from": "the Materials Project"}, {"formula": "P2O5", "space_group": "Pnma", "share_of_atoms": 0.404, "formation_energy_eV_per_atom": -2.224, "structure_is_from": "the Materials Project"}], "energy_above_that_mixture_meV_per_atom": -59}, "measured": ["Measured on Fe(PO3)3 (amorphous): density 2.8 g/cm³ (melt-quenched glass).", "Measured on FeP3O9 (Cc): volume 12.08 Å³/atom (diffraction)."], "notes_on_the_results": {"notes": ["Through its 6 O, Fe shares corners with 6 P. Through its 4 O, each P shares corners with 2 Fe and 2 P (P–O–P 130 to 139°).", "The crystal lies 8 meV per atom above another structure of this formula, a measured one (COD 1520966) in space group Cc. That structure has a formation energy of −2.302 eV per atom and 12.3 Å³ per atom, and is listed with 78 atoms in its primitive cell. On its own mesh of k-points, that structure's gap is 3.1 eV in r²SCAN+U (a full calculation may find another magnetic order, and a gap that differs by about 1 eV).", "Occupations of the d shells' natural orbitals, out of 1 for each spin, with U = 2.5 eV on Fe: Fe, majority 0.99 × 5 and minority 0.21, 0.19, 0.09 × 2, 0.08.", "The band gap is direct, at the zone-boundary point k = (0, 0, 0.5). The conduction bands are as low at the zone-boundary point k = (0.5, 0, 0), to within 0.01 eV. Here k is in the reciprocal axes of the conventional cell."]}, "run_times": {"relaxation_and_ground_state": ["The learned potential PET-OMat, first guess at the structure, which DFT may not use (52 atoms): 12 s on 4 vCPUs (AMD EPYC).", "r²SCAN+U single point, 17 runs: from 11 s (52 atoms, 3×3×3 k-mesh, light settings) to 57 s (52 atoms, 72 k-points, spin-polarised) on 16 vCPUs (AMD EPYC), summing to 7.4 min.", "r²SCAN+U relaxation (52 atoms, 3×3×3 k-mesh, spin-polarised, 6 steps): 50 s on 16 vCPUs (AMD EPYC).", "r²SCAN+U single point with band energies, 2 runs (52 atoms, 72 k-points, spin-polarised): 68 s (bands at 21 k-points) and 2.0 min (bands at 54 k-points) on 16 vCPUs (AMD EPYC).", "Together these used 3.0 vCPU-hours."]}}